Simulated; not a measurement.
{"formula": "CoAl2Cl8", "space_group": "C2/c", "property": "magnetic ordering temperature, exchange couplings and magnons", "method": {"name": "r²SCAN+U+rVV10 (U = 2.3 eV on Co) fit to collinear orders' energies, with a classical Monte Carlo", "program": "The DFT code and UppASD 6.0.2", "known_error": "On oxides and fluorides with a U it was mostly too low, and came within a quarter of the measured ordering temperature for 7 of 9 in our first test but only 1 of 11 in a second, where it gave 0.1 to 2 times the measured one, and it was far too high for a ferromagnetic iodide."}, "notes": ["These values belong to the calculated collinear order, which may well not be the real one, and another order would have others.", "The couplings are from the energies of collinear orders, with the relaxed crystal held. 15 runs were made, in cells of up to 44 atoms. The k-meshes have 9 to 18 points.", "The Curie–Weiss temperature is much rougher than an ordering temperature, and can have the wrong sign where couplings compete.", "A coupling's neighbours are the number of such pairs that an atom of its first site has, on average.", "With the same couplings, quantum spins S would have mean-field and Curie–Weiss temperatures (S + 1)/S times as large as these classical ones.", "With a U the couplings and magnons may still be too strong. Classical spins order too low, which can hide that in the temperature.", "The remaining notes are on the crystal's structure and ground state.", "In our tests on five chlorides and bromides, the gap in r²SCAN with a U was up to 1.5 eV too narrow.", "r²SCAN+U+rVV10 can choose the wrong magnetic order, or give one to a crystal that really has none."], "caution": "Some of these results are doubtful; see the notes after them.", "values": {"neel_temperature_K": 0.54, "mean_field_temperature_K": 1.0, "curie_weiss_temperature_K": -1.3, "model_keeps_the_order": null, "magnon_bandwidth_meV": null, "mean_spins_with_what_they_induce_μB": {"Co": 3.0}, "chief_couplings": [{"pair": "Co–Co", "distance_Å": 5.78, "neighbours": 2, "spins": "opposed", "J_meV": -0.09}, {"pair": "Co–Co", "distance_Å": 7.28, "neighbours": 2, "spins": "opposed", "J_meV": -0.03}, {"pair": "Co–Co", "distance_Å": 7.39, "neighbours": 2, "spins": "opposed", "J_meV": -0.03}, {"pair": "Co–Co", "distance_Å": 7.45, "neighbours": 2, "spins": "parallel", "J_meV": -0.02}]}, "structure": {"cell": {"a": 16.837, "b": 7.454, "c": 11.563, "beta": 131.39}, "sites": [["Co", "4e", 0, -0.0076, 0.25], ["Al", "8f", 0.089, 0.2528, 0.5347], ["Cl", "8f", 0.0698, 0.2318, 0.1895], ["Cl", "8f", 0.0863, 0.2475, 0.7197], ["Cl", "8f", 0.1556, 0.0084, 0.5254], ["Cl", "8f", 0.1667, 0.4863, 0.5554]], "relaxed_in": "r²SCAN+U+rVV10 (U = 2.3 eV on Co)", "starting_structure": "a calculated one from the Materials Project"}, "ground_state": {"method": "r²SCAN+U+rVV10", "program": "dft", "energy_above_hull_meV_per_atom": 28, "magnetic_order": "antiferromagnetic", "kind_of_order_is_decided_in_this_method": false}, "notes_on_the_results": {"notes": ["They are fitted to E = −Σ J e·e over pairs of unit vectors, so a positive J favours parallel spins. There are 6 couplings, out to 9.3 Å, which take in those of longer bonds. Of the couplings, 2 are too small to tell from none, and taken as none. The fit misses the energies by 0.00 meV per spin, where those energies span 0.30 meV per spin.", "All of one atom's couplings add up to: Co +0.26 meV. In such a sum each counts as positive where it favours this order. In the model, parallel spins lie 0.30 meV per spin above this order, with the structure held.", "Cooled in UppASD, the model ends in a spiral or canted state, under 0.01 meV per spin below this order. That gain is 0.9% of the cooled state's energy. In that state the Co–Co pairs at 7.28 Å that are opposed in this order have a mean cosine of −0.77, and the Co–Co pairs at 7.45 Å that are parallel in this order have a mean cosine of +0.17. The gain is under twice what the fit misses its own energies by, so it doesn't show which state is really lower.", "In a classical Monte Carlo (UppASD) the cooled state orders at 0.54 K, against 1.0 K in mean field. That state isn't the collinear order that was calculated, but is nearly level with it and has no net moment either, so its temperatures are taken for the crystal's.", "The remaining notes are on the crystal's structure and ground state.", "The magnetic order is undecided, since the lowest states are too close to rank with confidence."]}, "run_times": {"this_property": ["r²SCAN+U+rVV10 single point, 15 runs (spin-polarised): from 11 s (22 atoms, 18 k-points) to 25 s (44 atoms, 12 k-points) on 16 vCPUs (AMD EPYC), summing to 4.7 min.", "UppASD, classical Heisenberg Monte Carlo temperature scan with the model's ground state and spin waves (2 spins and 8 couplings per cell, supercells of some thousands of spins): 24 s on 16 vCPUs (AMD EPYC).", "Together these used 81 vCPU-minutes."]}}